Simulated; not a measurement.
{"material": "amorphous SiO₂/largely crystalline HfO₂ with an oxide layer of 50% V and 50% W", "family": "dipole layers between amorphous silica and largely crystalline hafnia", "design": {"dopant": "V", "codopant": "W", "share": 50}, "added_cations_1e14_per_cm2": {"V": 3.63, "W": 3.63}, "method": "Learned potentials made this structure. NEP89 quenched the two films, and PET-MAD relaxed them, and then, with every mass set to 25 u, melted the middle of the stack at 5000 K, held it at 3200 K for 4.5 ps, cooled it to 1400 K in 9 ps and then to 100 K, and relaxed it. r²SCAN at 500 eV (PAW, Γ point, dipole correction) then relaxed it for up to 12 steps, towards 0.12 eV/Å. Atoms tagged 0 stayed where the potentials put them, and those tagged 2 moved as one body. The undoped stacks' and crystalline oxides' values were calculated beforehand in the DFT code, with the same PAW files. A threshold shift is the vacuum step of a blank, which is the same stack with a layer of HfO₂, less this stack's. Each film's order is measured by the strongest Bragg peak of its outermost 12 cations, which is 1 in a perfect crystal. With only that many atoms, even a glass has a sizeable peak by chance. They are mostly atoms that are held during the melt, so either film can be less ordered nearer the layer. A cell counts only if a chain of bonds to oxygen joins the silica to the hafnia. By our own rule, a bond is within 1.25 times the sum of two covalent radii, or 3.1 Å for Ag, Cd, Hg, Tl, Pb, Bi and Po. This test wasn't applied to the blank's cells, or to those of the check against measurements.", "check_against_measurements": "This method missed its check: for six elements, differences between mean shifts were 0.32 V off, where 0.25 was allowed and predicting no change gives 0.44. That supports a large change's direction, and not its size. The other quantities are unchecked. No measured shift was compared for V. No measured shift was compared for W.", "limits": "There is no silicon channel, gate metal or fixed charge, and the layer was put at the interface by hand. The potentials have no explicit long-range electrostatics. PET-MAD's energies favour large dipoles more than r²SCAN's do, so it probably exaggerates differences between layers. The slab's free faces can set its gap. The melt's height is fixed by an assumed volume for each oxide, which the added thickness mostly repeats.", "zero_of_the_shifts": "The blank only adds HfO₂ to HfO₂, which should shift nothing, yet its vacuum step lies 0.26 ± 0.05 V from that of the stack with no layer, for an unknown cause. So the zero of these shifts is unsure by about that much, and those from the blank were mostly more negative than the measured ones. This layer's mean shift is negative from the blank and positive from the stack with no layer, so the calculation doesn't show which way it moves a threshold.", "threshold_shift_of_all_cells_V": {"mean": -0.227, "standard_error": 0.069, "cells": 107, "mean_from_the_stack_with_no_layer": 0.031}, "r2SCAN": {"vacuum_step_hafnia_less_silica_eV": -1.778, "slab_gap_eV": 1.987, "highest_filled_state_shares": {"O": 0.94, "Si": 0.0, "Hf": 0.06, "W": 0.0, "V": 0.0}, "lowest_empty_state_shares": {"O": 0.27, "Si": 0.0, "Hf": 0.01, "W": 0.05, "V": 0.67}, "threshold_shift_V": 0.186, "largest_force_left_eV_per_angstrom": 0.095, "dopants": {"V": {"effective_coordination_number": 3.7, "oxygen_bond_angstrom": 1.709, "share_of_its_oxygens_on_Si": 0.29, "share_of_its_oxygens_on_Hf": 0.41}, "W": {"effective_coordination_number": 4.34, "oxygen_bond_angstrom": 1.819, "share_of_its_oxygens_on_Si": 0.06, "share_of_its_oxygens_on_Hf": 0.67}}, "strongest_Bragg_peak_of_the_outermost": {"Hf": 1.0, "Si": 0.5}, "fewest_bonds_to_cut_to_part_the_films": 5, "Si_O_Si_bridges": 45, "oxygens_on_one_Si": 7, "O_O_bonds": 0}, "structure_from_the_learned_potentials": {"cell_angstrom": [10.5, 10.5, 30.0], "elements": "O O O Si O O Si O O Si Si Si O O Si Si O Si O Si O Si Si Si O O Si O Si O O O Si Si O O Si O O Si O O Si O O O O O O O O O O Si O Si Si O O Si O O O O O O O O Si O O O O O O O Hf Hf Hf Hf Hf Hf O Hf O Hf O O O O Hf O Hf O O O Hf O O Hf O O O O O O Hf Hf O O O O Hf Hf O O O O O O O O O O Hf O O O O O Hf Hf Hf Hf O Hf O Hf O O O O O Hf O W O O O O V V W O V O O O W O O O O V O O O W O O O O O O", "tags": "100100001000001110111101111100100010100001000010111100110001100001110101211222212111111212221122221122111111212121212111212221212211222212121221111111111111111111111111111111", "positions_angstrom": [[1.171, 10.35, 12.702], [1.394, 6.51, 7.269], [8.62, 4.161, 5.012], [0.632, 6.76, 10.893], [8.257, 10.079, 8.552], [5.277, 7.773, 5.484], [3.845, 8.242, 6.052], [9.301, 0.424, 6.45], [5.053, 8.366, 10.032], [4.896, 7.31, 8.762], [1.675, 0.043, 8.638], [8.517, 4.153, 8.14], [9.757, 8.275, 7.183], [2.667, 0.768, 7.6], [8.246, 9.488, 10.099], [6.879, 1.709, 10.859], [5.509, 1.935, 11.718], [6.628, 7.547, 6.338], [4.284, 5.968, 9.474], [2.458, 0.155, 11.724], [3.962, 2.257, 9.684], [8.92, 8.129, 14.771], [4.367, 3.67, 6.055], [4.628, 8.358, 11.617], [9.672, 9.569, 10.841], [9.725, 6.122, 11.385], [8.309, 6.275, 10.584], [0.99, 8.089, 11.719], [2.022, 5.938, 5.887], [6.277, 7.185, 7.905], [7.9, 7.846, 10.201], [3.202, 4.806, 5.92], [3.911, 0.792, 6.59], [8.727, 9.536, 7.101], [6.544, 2.358, 9.384], [3.847, 7.892, 7.656], [10.379, 9.232, 12.304], [3.892, 2.138, 5.632], [4.679, 3.568, 7.644], [0.535, 7.675, 7.99], [0.061, 2.708, 6.181], [7.979, 2.674, 11.562], [7.195, 4.681, 5.682], [7.486, 8.92, 6.27], [1.434, 8.998, 8.234], [0.747, 5.16, 5.17], [9.675, 8.127, 13.37], [3.81, 9.864, 5.809], [0.123, 7.08, 9.388], [7.247, 0.115, 10.794], [6.773, 6.122, 17.599], [2.986, 1.656, 12.071], [7.202, 4.192, 7.22], [10.064, 4.243, 5.832], [7.194, 5.653, 11.616], [3.558, 5.666, 10.929], [5.148, 2.332, 8.573], [7.341, 6.294, 5.621], [0.371, 0.977, 8.436], [4.073, 2.558, 11.274], [2.09, 0.103, 10.171], [2.702, 7.331, 5.297], [9.688, 4.899, 7.283], [8.979, 2.593, 8.257], [5.714, 4.137, 5.204], [1.939, 5.792, 10.835], [3.929, 4.173, 11.474], [8.291, 5.14, 9.398], [9.943, 1.676, 7.305], [4.098, 6.851, 11.927], [5.21, 1.019, 7.586], [3.582, 9.53, 11.969], [9.917, 0.817, 24.988], [8.808, 2.066, 14.606], [10.114, 4.565, 21.342], [1.168, 3.21, 22.972], [2.92, 4.627, 23.453], [1.168, 1.965, 24.56], [8.173, 7.209, 24.563], [8.091, 2.666, 20.916], [6.42, 4.628, 23.453], [1.208, 3.104, 20.835], [6.234, 1.928, 21.012], [8.081, 8.419, 20.794], [0.42, 2.534, 12.875], [0.06, 8.49, 17.84], [2.944, 4.31, 21.364], [8.179, 8.459, 22.981], [1.247, 4.6, 19.224], [1.169, 5.738, 23.173], [9.92, 9.873, 23.466], [1.171, 8.459, 22.98], [9.823, 5.318, 19.522], [6.064, 0.772, 14.319], [9.924, 8.506, 24.942], [2.919, 8.508, 24.936], [8.169, 1.962, 24.558], [2.917, 3.26, 24.928], [9.937, 0.226, 17.564], [2.829, 0.44, 19.513], [9.918, 3.258, 24.933], [4.668, 0.489, 23.169], [9.881, 9.225, 21.311], [7.507, 1.322, 16.852], [4.968, 4.257, 19.099], [2.866, 9.683, 21.31], [2.395, 6.271, 18.632], [4.609, 3.045, 20.849], [4.671, 5.742, 23.165], [4.088, 2.031, 18.858], [6.417, 3.259, 24.924], [9.99, 2.041, 20.956], [2.917, 9.876, 23.462], [6.597, 5.444, 19.601], [2.924, 6.065, 24.981], [6.455, 9.481, 21.356], [8.171, 0.486, 23.174], [1.312, 1.726, 18.877], [6.5, 9.599, 17.669], [0.408, 7.121, 19.568], [2.919, 0.819, 24.984], [3.365, 5.048, 17.324], [1.167, 0.487, 23.175], [4.666, 3.215, 22.97], [6.418, 9.876, 23.461], [6.332, 4.469, 21.342], [6.421, 6.065, 24.98], [2.851, 1.792, 21.008], [8.175, 3.21, 22.972], [8.172, 5.738, 23.169], [6.963, 2.557, 15.23], [4.665, 8.471, 20.888], [4.667, 1.965, 24.554], [4.672, 7.212, 24.56], [9.92, 6.063, 24.985], [9.92, 4.625, 23.458], [2.484, 2.619, 16.832], [1.171, 7.21, 24.564], [5.221, 3.004, 16.331], [6.422, 8.507, 24.933], [1.324, 9.533, 19.179], [4.67, 8.464, 22.977], [6.416, 0.819, 24.982], [1.238, 8.433, 20.888], [7.625, 9.185, 14.774], [4.672, 9.215, 17.414], [9.811, 8.586, 16.012], [5.799, 8.76, 12.731], [10.249, 3.01, 17.188], [1.549, 7.341, 17.284], [8.065, 5.742, 16.584], [7.631, 4.171, 12.542], [10.298, 1.342, 13.911], [8.922, 4.489, 13.368], [6.073, 9.611, 14.247], [8.166, 6.718, 15.126], [3.283, 10.323, 17.311], [9.455, 6.053, 17.544], [3.968, 3.354, 17.525], [8.671, 8.86, 18.813], [8.174, 4.038, 19.383], [4.55, 9.76, 19.336], [0.814, 1.11, 15.459], [0.746, 1.803, 17.188], [8.011, 0.952, 19.522], [4.99, 9.066, 15.53], [4.164, 7.6, 17.84], [8.127, 0.121, 18.016], [2.977, 7.274, 20.337], [9.392, 10.478, 13.107], [7.832, 4.129, 16.195], [5.98, 7.222, 20.21], [8.362, 6.504, 20.315], [6.422, 3.717, 13.707]]}, "structure_after_r2SCAN": {"cell_angstrom": [10.5, 10.5, 30.0], "elements": "O O O Si O O Si O O Si Si Si O O Si Si O Si O Si O Si Si Si O O Si O Si O O O Si Si O O Si O O Si O O Si O O O O O O O O O O Si O Si Si O O Si O O O O O O O O Si O O O O O O O Hf Hf Hf Hf Hf Hf O Hf O Hf O O O O Hf O Hf O O O Hf O O Hf O O O O O O Hf Hf O O O O Hf Hf O O O O O O O O O O Hf O O O O O Hf Hf Hf Hf O Hf O Hf O O O O O Hf O W O O O O V V W O V O O O W O O O O V O O O W O O O O O O", "tags": "100100001000001110111101111100100010100001000010111100110001100001110101211222212111111212221122221122111111212121212111212221212211222212121221111111111111111111111111111111", "positions_angstrom": [[1.181, 10.319, 12.681], [1.394, 6.51, 7.269], [8.62, 4.161, 5.012], [0.64, 6.729, 10.878], [8.257, 10.079, 8.552], [5.277, 7.773, 5.484], [3.845, 8.242, 6.052], [9.301, 0.424, 6.45], [5.05, 8.364, 10.031], [4.896, 7.31, 8.762], [1.675, 0.043, 8.638], [8.517, 4.153, 8.14], [9.757, 8.275, 7.183], [2.667, 0.768, 7.6], [8.252, 9.482, 10.092], [6.897, 1.706, 10.845], [5.536, 1.94, 11.716], [6.628, 7.547, 6.338], [4.293, 5.961, 9.469], [2.479, 0.136, 11.719], [3.972, 2.235, 9.688], [8.93, 8.008, 14.74], [4.367, 3.67, 6.055], [4.628, 8.33, 11.609], [9.698, 9.54, 10.801], [9.732, 6.1, 11.377], [8.312, 6.269, 10.585], [1.003, 8.059, 11.703], [2.022, 5.938, 5.887], [6.277, 7.185, 7.905], [7.895, 7.842, 10.222], [3.202, 4.806, 5.92], [3.911, 0.792, 6.59], [8.727, 9.536, 7.101], [6.549, 2.361, 9.381], [3.847, 7.892, 7.656], [10.384, 9.198, 12.275], [3.892, 2.138, 5.632], [4.679, 3.568, 7.644], [0.535, 7.675, 7.99], [0.061, 2.708, 6.181], [8.015, 2.659, 11.543], [7.195, 4.681, 5.682], [7.486, 8.92, 6.27], [1.434, 8.998, 8.234], [0.747, 5.16, 5.17], [9.678, 8.078, 13.337], [3.81, 9.864, 5.809], [0.125, 7.062, 9.382], [7.264, 0.11, 10.801], [6.786, 5.936, 17.574], [3.016, 1.627, 12.072], [7.202, 4.192, 7.22], [10.064, 4.243, 5.832], [7.211, 5.629, 11.628], [3.562, 5.643, 10.914], [5.148, 2.332, 8.573], [7.341, 6.294, 5.621], [0.371, 0.977, 8.436], [4.091, 2.541, 11.272], [2.107, 0.082, 10.169], [2.702, 7.331, 5.297], [9.688, 4.899, 7.283], [8.979, 2.593, 8.257], [5.714, 4.137, 5.204], [1.943, 5.759, 10.821], [3.938, 4.156, 11.468], [8.289, 5.14, 9.4], [9.943, 1.676, 7.305], [4.088, 6.831, 11.918], [5.21, 1.019, 7.586], [3.602, 9.509, 11.982], [9.898, 0.547, 24.964], [8.838, 2.024, 14.541], [10.068, 4.317, 21.305], [1.148, 2.94, 22.948], [2.901, 4.357, 23.43], [1.148, 1.694, 24.536], [8.154, 6.939, 24.539], [8.081, 2.471, 20.875], [6.4, 4.358, 23.429], [1.189, 2.848, 20.798], [6.237, 1.7, 21.002], [8.072, 8.197, 20.761], [0.469, 2.494, 12.843], [0.051, 8.253, 17.824], [2.932, 4.063, 21.331], [8.16, 8.188, 22.957], [1.219, 4.37, 19.206], [1.15, 5.468, 23.149], [9.901, 9.603, 23.442], [1.152, 8.189, 22.956], [9.806, 5.094, 19.49], [6.096, 0.672, 14.269], [9.904, 8.235, 24.919], [2.9, 8.237, 24.912], [8.15, 1.692, 24.534], [2.898, 2.99, 24.904], [9.978, 0.034, 17.534], [2.823, 0.202, 19.483], [9.899, 2.988, 24.91], [4.649, 0.219, 23.146], [9.866, 8.989, 21.296], [7.582, 1.11, 16.726], [4.949, 4.053, 19.092], [2.854, 9.442, 21.29], [2.39, 6.034, 18.619], [4.604, 2.803, 20.822], [4.651, 5.472, 23.141], [4.1, 1.818, 18.847], [6.397, 2.988, 24.9], [9.971, 1.798, 20.927], [2.898, 9.605, 23.438], [6.582, 5.217, 19.566], [2.904, 5.794, 24.958], [6.442, 9.242, 21.33], [8.152, 0.215, 23.15], [1.332, 1.513, 18.84], [6.492, 9.431, 17.656], [0.405, 6.884, 19.566], [2.899, 0.549, 24.96], [3.36, 4.812, 17.316], [1.147, 0.217, 23.151], [4.647, 2.945, 22.946], [6.399, 9.606, 23.438], [6.355, 4.231, 21.309], [6.401, 5.795, 24.957], [2.835, 1.545, 20.986], [8.155, 2.94, 22.948], [8.152, 5.468, 23.146], [6.985, 2.449, 15.181], [4.656, 8.24, 20.862], [4.648, 1.695, 24.53], [4.653, 6.941, 24.536], [9.9, 5.793, 24.962], [9.901, 4.355, 23.434], [2.532, 2.362, 16.788], [1.151, 6.94, 24.54], [5.281, 2.832, 16.329], [6.402, 8.237, 24.91], [1.304, 9.318, 19.172], [4.651, 8.194, 22.954], [6.397, 0.548, 24.958], [1.226, 8.204, 20.864], [7.652, 9.082, 14.777], [4.674, 9.011, 17.376], [9.832, 8.413, 15.99], [5.83, 8.685, 12.706], [10.309, 2.834, 17.156], [1.565, 7.139, 17.294], [8.083, 5.605, 16.552], [7.675, 4.146, 12.534], [10.326, 1.29, 13.857], [8.985, 4.467, 13.333], [6.102, 9.511, 14.225], [8.171, 6.592, 15.092], [3.269, 10.097, 17.289], [9.465, 5.942, 17.528], [3.984, 3.13, 17.501], [8.672, 8.694, 18.796], [8.165, 3.828, 19.317], [4.537, 9.522, 19.31], [0.831, 0.984, 15.398], [0.766, 1.595, 17.15], [8.001, 0.85, 19.4], [5.015, 8.951, 15.478], [4.18, 7.38, 17.754], [8.149, -0.054, 17.941], [2.972, 7.057, 20.292], [9.396, 10.435, 13.065], [7.916, 3.981, 16.178], [5.949, 6.982, 20.177], [8.35, 6.291, 20.271], [6.486, 3.682, 13.722]]}, "notes_on_the_results": {"note": "This is one small cell. Its step scatters from cell to cell by 0.6 to 1.2 V, depending on the layer, so only the mean of many is a prediction. A state's shares are as the DFT code divides it among the atoms, and another division would give other shares. In 26 of the 107 cells in the mean, cutting 3 bonds or fewer would part the two films. The other 81 have a mean shift of −0.27 ± 0.08 V."}, "run_times": ["melt and quench of 2 cells with the learned potential PET-MAD, 64 runs (174 atoms): 2,150 to 5,982 s each on 4 vCPUs (AMD EPYC, Intel Xeon).", "r²SCAN relaxation, 128 runs (174 atoms): 134 to 1,128 s each on 16 vCPUs (AMD EPYC, Intel Xeon).", "HSE06 single point (174 atoms): 727 s on 16 vCPUs (AMD EPYC)."]}